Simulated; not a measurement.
{"formula": "CuCd(AsO4)(OH)", "space_group": "Pnma", "property": "infrared spectrum", "method": {"name": "r²SCAN, from the harmonic vibrations at Γ and the Born charges, with those charges from Berry phases, and with the electronic permittivity in HSE06", "program": "dft", "known_error": "In our tests of r²SCAN on 200 measured infrared and Raman lines of 41 crystals, half of the frequencies were within 1.6% and nine in ten within 7%, soft ones worst, but no intensity was compared with a measurement; none of those tests was on a magnet."}, "notes": ["In our tests HSE06's electronic permittivity was 5% below the measured one in MnO, and 7 to 25% below PBEsol+U's in four oxides.", "By symmetry, the optical modes are 15Ag + 9B1g + 15B2g + 9B3g, seen in Raman spectra alone; 17B1u + 11B2u + 17B3u, seen in infrared spectra alone; and 12Au, seen in neither.", "Only a few kinds of bond are examined in naming a mode's motion, so it may also stretch others.", "The magnetic order has less symmetry than the atoms, and the modes are averaged over its domains, so any splitting that it causes is left out.", "The lines are at their harmonic, transverse frequencies. Stability away from Γ wasn't calculated. Intensities are areas, averaged over directions and for a mole of the formula as it's written. A relative one has the largest as 100, and is null where symmetry forbids the line. Brackets give the direction of the field that is absorbed. Only the main shares of the kinetic energy are given.", "Harmonic stretches of bonds to H lie several per cent above the real ones.", "The remaining notes are on the crystal's structure and ground state.", "r²SCAN can choose the wrong magnetic order, or give one to a crystal that really has none."], "caution": "Some of these results are doubtful; see the notes after them.", "values": {"infrared_active_lines": 45, "strongest_line_cm-1": 3178, "its_intensity_km_per_mol": 2829, "total_intensity_km_per_mol": 7134, "highest_polar_longitudinal_frequency_cm-1": 3243, "lines": [{"frequency_cm-1": 53, "symmetry": "Au", "relative_intensity": null, "raman_active": false, "kinetic_energy": "Cd 52%, O 40%"}, {"frequency_cm-1": 54, "symmetry": "B1g", "relative_intensity": null, "raman_active": true, "kinetic_energy": "Cd 84%"}, {"frequency_cm-1": 59, "symmetry": "B2u (∥ b)", "relative_intensity": 3, "raman_active": false, "kinetic_energy": "O 48%, Cd 35%"}, {"frequency_cm-1": 64, "symmetry": "B3g", "relative_intensity": null, "raman_active": true, "kinetic_energy": "Cd 100%"}, {"frequency_cm-1": 67, "symmetry": "B1u (∥ c)", "relative_intensity": 0, "raman_active": false, "kinetic_energy": "Cu 35%, Cd 35%, O 24%"}, {"frequency_cm-1": 70, "symmetry": "Ag", "relative_intensity": null, "raman_active": true, "kinetic_energy": "Cd 85%"}, {"frequency_cm-1": 71, "symmetry": "Au", "relative_intensity": null, "raman_active": false, "kinetic_energy": "O 43%, Cd 42%"}, {"frequency_cm-1": 81, "symmetry": "B3u (∥ a)", "relative_intensity": 0, "raman_active": false, "kinetic_energy": "Cd 44%, Cu 24%, O 22%"}, {"frequency_cm-1": 88, "symmetry": "B2u (∥ b)", "relative_intensity": 0, "raman_active": false, "kinetic_energy": "Cu 49%, O 38%"}, {"frequency_cm-1": 95, "symmetry": "Au", "relative_intensity": null, "raman_active": false, "kinetic_energy": "Cu 72%, O 21%"}, {"frequency_cm-1": 96, "symmetry": "B2g", "relative_intensity": null, "raman_active": true, "kinetic_energy": "Cd 49%, O 47%"}, {"frequency_cm-1": 97, "symmetry": "Ag", "relative_intensity": null, "raman_active": true, "kinetic_energy": "Cd 68%, O 16%, As 16%"}, {"frequency_cm-1": 98, "symmetry": "B3u (∥ a)", "relative_intensity": 2, "raman_active": false, "kinetic_energy": "Cd 64%, As 16%"}, {"frequency_cm-1": 107, "symmetry": "Ag", "relative_intensity": null, "raman_active": true, "kinetic_energy": "O 49%, As 43%", "motion": "shifts AsO₄ groups"}, {"frequency_cm-1": 111, "symmetry": "B1u (∥ c)", "relative_intensity": 1, "raman_active": false, "kinetic_energy": "As 38%, O 27%, Cu 20%", "motion": "shifts AsO₄ groups"}, {"frequency_cm-1": 112, "symmetry": "B2g", "relative_intensity": null, "raman_active": true, "kinetic_energy": "Cd 87%"}, {"frequency_cm-1": 124, "symmetry": "Au", "relative_intensity": null, "raman_active": false, "kinetic_energy": "Cu 83%"}, {"frequency_cm-1": 131, "symmetry": "B2g", "relative_intensity": null, "raman_active": true, "kinetic_energy": "As 45%, O 43%", "motion": "shifts AsO₄ groups"}, {"frequency_cm-1": 132, "symmetry": "B1u (∥ c)", "relative_intensity": 0, "raman_active": false, "kinetic_energy": "Cd 46%, O 42%"}, {"frequency_cm-1": 134, "symmetry": "B2u (∥ b)", "relative_intensity": 1, "raman_active": false, "kinetic_energy": "Cu 83%"}, {"frequency_cm-1": 140, "symmetry": "B3g", "relative_intensity": null, "raman_active": true, "kinetic_energy": "As 61%, O 39%", "motion": "shifts AsO₄ groups"}, {"frequency_cm-1": 144, "symmetry": "B3u (∥ a)", "relative_intensity": 0, "raman_active": false, "kinetic_energy": "Cu 55%, As 20%, O 19%"}, {"frequency_cm-1": 148, "symmetry": "B1g", "relative_intensity": null, "raman_active": true, "kinetic_energy": "As 45%, O 41%", "motion": "shifts AsO₄ groups"}, {"frequency_cm-1": 158, "symmetry": "Au", "relative_intensity": null, "raman_active": false, "kinetic_energy": "O 43%, Cu 38%, As 18%"}, {"frequency_cm-1": 163, "symmetry": "B2g", "relative_intensity": null, "raman_active": true, "kinetic_energy": "O 47%, As 30%, Cd 23%"}, {"frequency_cm-1": 163, "symmetry": "B3u (∥ a)", "relative_intensity": 1, "raman_active": false, "kinetic_energy": "O 36%, Cd 34%, Cu 19%"}, {"frequency_cm-1": 164, "symmetry": "Ag", "relative_intensity": null, "raman_active": true, "kinetic_energy": "O 48%, As 36%, Cd 15%", "motion": "shifts AsO₄ groups"}, {"frequency_cm-1": 166, "symmetry": "B1u (∥ c)", "relative_intensity": 6, "raman_active": false, "kinetic_energy": "O 33%, Cd 28%, Cu 26%"}, {"frequency_cm-1": 175, "symmetry": "B2u (∥ b)", "relative_intensity": 0, "raman_active": false, "kinetic_energy": "Cu 76%, O 19%"}, {"frequency_cm-1": 177, "symmetry": "Au", "relative_intensity": null, "raman_active": false, "kinetic_energy": "Cu 55%, O 36%"}, {"frequency_cm-1": 179, "symmetry": "B1g", "relative_intensity": null, "raman_active": true, "kinetic_energy": "O 95%", "motion": "turns AsO₄ groups"}, {"frequency_cm-1": 183, "symmetry": "B3g", "relative_intensity": null, "raman_active": true, "kinetic_energy": "O 100%", "motion": "turns AsO₄ groups"}, {"frequency_cm-1": 184, "symmetry": "B2u (∥ b)", "relative_intensity": 3, "raman_active": false, "kinetic_energy": "O 58%, Cu 22%"}, {"frequency_cm-1": 185, "symmetry": "B1u (∥ c)", "relative_intensity": 0, "raman_active": false, "kinetic_energy": "Cu 34%, O 31%, Cd 30%"}, {"frequency_cm-1": 188, "symmetry": "B3u (∥ a)", "relative_intensity": 0, "raman_active": false, "kinetic_energy": "O 70%, As 16%", "motion": "turns AsO₄ groups"}, {"frequency_cm-1": 210, "symmetry": "B2g", "relative_intensity": null, "raman_active": true, "kinetic_energy": "As 41%, O 39%, Cd 20%", "motion": "shifts AsO₄ groups"}, {"frequency_cm-1": 220, "symmetry": "Ag", "relative_intensity": null, "raman_active": true, "kinetic_energy": "O 74%, Cd 16%", "motion": "turns AsO₄ groups"}, {"frequency_cm-1": 228, "symmetry": "B3g", "relative_intensity": null, "raman_active": true, "kinetic_energy": "O 100%", "motion": "turns AsO₄ groups"}, {"frequency_cm-1": 233, "symmetry": "B1u (∥ c)", "relative_intensity": 0, "raman_active": false, "kinetic_energy": "Cu 49%, As 25%, O 25%"}, {"frequency_cm-1": 242, "symmetry": "B3u (∥ a)", "relative_intensity": 2, "raman_active": false, "kinetic_energy": "Cu 43%, O 23%, As 23%"}, {"frequency_cm-1": 265, "symmetry": "B2u (∥ b)", "relative_intensity": 0, "raman_active": false, "kinetic_energy": "O 96%", "motion": "turns AsO₄ groups"}, {"frequency_cm-1": 271, "symmetry": "B1g", "relative_intensity": null, "raman_active": true, "kinetic_energy": "O 97%", "motion": "turns AsO₄ groups"}, {"frequency_cm-1": 273, "symmetry": "Au", "relative_intensity": null, "raman_active": false, "kinetic_energy": "O 82%", "motion": "turns AsO₄ groups"}, {"frequency_cm-1": 285, "symmetry": "B3u (∥ a)", "relative_intensity": 2, "raman_active": false, "kinetic_energy": "Cu 84%"}, {"frequency_cm-1": 286, "symmetry": "B1u (∥ c)", "relative_intensity": 3, "raman_active": false, "kinetic_energy": "Cu 71%, O 22%"}, {"frequency_cm-1": 299, "symmetry": "B2u (∥ b)", "relative_intensity": 0, "raman_active": false, "kinetic_energy": "O 71%, As 22%", "motion": "bends AsO₄ groups"}, {"frequency_cm-1": 313, "symmetry": "Au", "relative_intensity": null, "raman_active": false, "kinetic_energy": "O 81%, As 17%", "motion": "bends AsO₄ groups"}, {"frequency_cm-1": 316, "symmetry": "Ag", "relative_intensity": null, "raman_active": true, "kinetic_energy": "O 97%", "motion": "bends AsO₄ groups"}, {"frequency_cm-1": 329, "symmetry": "B1g", "relative_intensity": null, "raman_active": true, "kinetic_energy": "O 97%", "motion": "bends AsO₄ groups"}, {"frequency_cm-1": 331, "symmetry": "Ag", "relative_intensity": null, "raman_active": true, "kinetic_energy": "O 84%", "motion": "bends AsO₄ groups"}, {"frequency_cm-1": 336, "symmetry": "B2g", "relative_intensity": null, "raman_active": true, "kinetic_energy": "O 93%", "motion": "bends AsO₄ groups"}, {"frequency_cm-1": 341, "symmetry": "B3u (∥ a)", "relative_intensity": 3, "raman_active": false, "kinetic_energy": "O 85%", "motion": "bends AsO₄ groups"}, {"frequency_cm-1": 343, "symmetry": "B3g", "relative_intensity": null, "raman_active": true, "kinetic_energy": "O 98%", "motion": "bends AsO₄ groups"}, {"frequency_cm-1": 350, "symmetry": "B1u (∥ c)", "relative_intensity": 0, "raman_active": false, "kinetic_energy": "O 90%", "motion": "bends AsO₄ groups"}, {"frequency_cm-1": 363, "symmetry": "B3u (∥ a)", "relative_intensity": 6, "raman_active": false, "kinetic_energy": "O 79%, As 18%", "motion": "bends AsO₄ groups"}, {"frequency_cm-1": 374, "symmetry": "B1u (∥ c)", "relative_intensity": 4, "raman_active": false, "kinetic_energy": "O 70%, As 21%", "motion": "bends AsO₄ groups"}, {"frequency_cm-1": 384, "symmetry": "Ag", "relative_intensity": null, "raman_active": true, "kinetic_energy": "O 81%"}, {"frequency_cm-1": 388, "symmetry": "B2g", "relative_intensity": null, "raman_active": true, "kinetic_energy": "O 88%"}, {"frequency_cm-1": 392, "symmetry": "B3u (∥ a)", "relative_intensity": 0, "raman_active": false, "kinetic_energy": "O 83%", "motion": "shifts OH groups"}, {"frequency_cm-1": 397, "symmetry": "B3g", "relative_intensity": null, "raman_active": true, "kinetic_energy": "O 85%", "motion": "bends AsO₄ groups"}, {"frequency_cm-1": 400, "symmetry": "B1g", "relative_intensity": null, "raman_active": true, "kinetic_energy": "O 85%", "motion": "bends AsO₄ groups"}, {"frequency_cm-1": 410, "symmetry": "B2g", "relative_intensity": null, "raman_active": true, "kinetic_energy": "O 87%", "motion": "bends AsO₄ groups"}, {"frequency_cm-1": 418, "symmetry": "B1u (∥ c)", "relative_intensity": 6, "raman_active": false, "kinetic_energy": "O 83%", "motion": "shifts OH groups"}, {"frequency_cm-1": 421, "symmetry": "Ag", "relative_intensity": null, "raman_active": true, "kinetic_energy": "O 73%, As 25%", "motion": "bends AsO₄ groups"}, {"frequency_cm-1": 424, "symmetry": "B2g", "relative_intensity": null, "raman_active": true, "kinetic_energy": "O 82%, As 17%", "motion": "bends AsO₄ groups"}, {"frequency_cm-1": 446, "symmetry": "B1u (∥ c)", "relative_intensity": 2, "raman_active": false, "kinetic_energy": "O 79%, As 17%", "motion": "bends AsO₄ groups"}, {"frequency_cm-1": 452, "symmetry": "B2u (∥ b)", "relative_intensity": 8, "raman_active": false, "kinetic_energy": "O 85%", "motion": "bends AsO₄ groups"}, {"frequency_cm-1": 453, "symmetry": "Au", "relative_intensity": null, "raman_active": false, "kinetic_energy": "O 88%", "motion": "bends AsO₄ groups"}, {"frequency_cm-1": 453, "symmetry": "B3u (∥ a)", "relative_intensity": 2, "raman_active": false, "kinetic_energy": "O 82%", "motion": "bends AsO₄ groups"}, {"frequency_cm-1": 496, "symmetry": "Ag", "relative_intensity": null, "raman_active": true, "kinetic_energy": "O 92%", "motion": "shifts OH groups"}, {"frequency_cm-1": 499, "symmetry": "B2g", "relative_intensity": null, "raman_active": true, "kinetic_energy": "O 91%", "motion": "shifts OH groups"}, {"frequency_cm-1": 514, "symmetry": "B1g", "relative_intensity": null, "raman_active": true, "kinetic_energy": "O 95%", "motion": "shifts OH groups"}, {"frequency_cm-1": 516, "symmetry": "B3g", "relative_intensity": null, "raman_active": true, "kinetic_energy": "O 94%", "motion": "shifts OH groups"}, {"frequency_cm-1": 557, "symmetry": "B2u (∥ b)", "relative_intensity": 5, "raman_active": false, "kinetic_energy": "O 71%, Cu 24%", "motion": "shifts OH groups"}, {"frequency_cm-1": 558, "symmetry": "Au", "relative_intensity": null, "raman_active": false, "kinetic_energy": "O 71%, Cu 24%", "motion": "shifts OH groups"}, {"frequency_cm-1": 581, "symmetry": "B3u (∥ a)", "relative_intensity": 2, "raman_active": false, "kinetic_energy": "O 73%, Cu 23%", "motion": "shifts OH groups"}, {"frequency_cm-1": 581, "symmetry": "B1u (∥ c)", "relative_intensity": 0, "raman_active": false, "kinetic_energy": "O 74%, Cu 23%", "motion": "shifts OH groups"}, {"frequency_cm-1": 728, "symmetry": "Ag", "relative_intensity": null, "raman_active": true, "kinetic_energy": "O 86%", "motion": "stretches As–O antisymmetrically"}, {"frequency_cm-1": 740, "symmetry": "B1u (∥ c)", "relative_intensity": 5, "raman_active": false, "kinetic_energy": "O 85%", "motion": "stretches As–O antisymmetrically"}, {"frequency_cm-1": 746, "symmetry": "B3u (∥ a)", "relative_intensity": 20, "raman_active": false, "kinetic_energy": "O 87%", "motion": "stretches As–O antisymmetrically"}, {"frequency_cm-1": 755, "symmetry": "B2g", "relative_intensity": null, "raman_active": true, "kinetic_energy": "O 87%", "motion": "stretches As–O"}, {"frequency_cm-1": 772, "symmetry": "Au", "relative_intensity": null, "raman_active": false, "kinetic_energy": "O 78%, As 21%", "motion": "stretches As–O antisymmetrically"}, {"frequency_cm-1": 773, "symmetry": "B3g", "relative_intensity": null, "raman_active": true, "kinetic_energy": "O 78%, As 22%", "motion": "stretches As–O antisymmetrically"}, {"frequency_cm-1": 779, "symmetry": "B2u (∥ b)", "relative_intensity": 24, "raman_active": false, "kinetic_energy": "O 77%, As 22%", "motion": "stretches As–O antisymmetrically"}, {"frequency_cm-1": 779, "symmetry": "B1g", "relative_intensity": null, "raman_active": true, "kinetic_energy": "O 78%, As 22%", "motion": "stretches As–O antisymmetrically"}, {"frequency_cm-1": 791, "symmetry": "B1u (∥ c)", "relative_intensity": 7, "raman_active": false, "kinetic_energy": "O 92%", "motion": "stretches As–O"}, {"frequency_cm-1": 793, "symmetry": "Ag", "relative_intensity": null, "raman_active": true, "kinetic_energy": "O 90%", "motion": "stretches As–O"}, {"frequency_cm-1": 802, "symmetry": "B3u (∥ a)", "relative_intensity": 0, "raman_active": false, "kinetic_energy": "O 93%", "motion": "stretches As–O"}, {"frequency_cm-1": 809, "symmetry": "B2g", "relative_intensity": null, "raman_active": true, "kinetic_energy": "O 94%", "motion": "stretches As–O"}, {"frequency_cm-1": 828, "symmetry": "Ag", "relative_intensity": null, "raman_active": true, "kinetic_energy": "O 89%", "motion": "stretches As–O"}, {"frequency_cm-1": 839, "symmetry": "B2g", "relative_intensity": null, "raman_active": true, "kinetic_energy": "O 80%, As 18%", "motion": "stretches As–O antisymmetrically"}, {"frequency_cm-1": 842, "symmetry": "B1u (∥ c)", "relative_intensity": 11, "raman_active": false, "kinetic_energy": "O 87%", "motion": "stretches As–O"}, {"frequency_cm-1": 851, "symmetry": "B3u (∥ a)", "relative_intensity": 4, "raman_active": false, "kinetic_energy": "O 85%", "motion": "stretches As–O"}, {"frequency_cm-1": 989, "symmetry": "Ag", "relative_intensity": null, "raman_active": true, "kinetic_energy": "H 94%", "motion": "turns OH groups"}, {"frequency_cm-1": 997, "symmetry": "B1u (∥ c)", "relative_intensity": 3, "raman_active": false, "kinetic_energy": "H 93%", "motion": "turns OH groups"}, {"frequency_cm-1": 1002, "symmetry": "B2g", "relative_intensity": null, "raman_active": true, "kinetic_energy": "H 93%", "motion": "turns OH groups"}, {"frequency_cm-1": 1004, "symmetry": "B3u (∥ a)", "relative_intensity": 0, "raman_active": false, "kinetic_energy": "H 92%", "motion": "turns OH groups"}, {"frequency_cm-1": 1059, "symmetry": "B3g", "relative_intensity": null, "raman_active": true, "kinetic_energy": "H 95%", "motion": "turns OH groups"}, {"frequency_cm-1": 1060, "symmetry": "B1g", "relative_intensity": null, "raman_active": true, "kinetic_energy": "H 95%", "motion": "turns OH groups"}, {"frequency_cm-1": 1073, "symmetry": "B2u (∥ b)", "relative_intensity": 3, "raman_active": false, "kinetic_energy": "H 93%", "motion": "turns OH groups"}, {"frequency_cm-1": 1077, "symmetry": "Au", "relative_intensity": null, "raman_active": false, "kinetic_energy": "H 93%", "motion": "turns OH groups"}, {"frequency_cm-1": 3175, "symmetry": "B1u (∥ c)", "relative_intensity": 10, "raman_active": false, "kinetic_energy": "H 94%", "motion": "stretches O–H"}, {"frequency_cm-1": 3178, "symmetry": "B3u (∥ a)", "relative_intensity": 100, "raman_active": false, "kinetic_energy": "H 94%", "motion": "stretches O–H"}, {"frequency_cm-1": 3191, "symmetry": "Ag", "relative_intensity": null, "raman_active": true, "kinetic_energy": "H 94%", "motion": "stretches O–H"}, {"frequency_cm-1": 3198, "symmetry": "B2g", "relative_intensity": null, "raman_active": true, "kinetic_energy": "H 94%", "motion": "stretches O–H"}]}, "structure": {"cell": {"a": 7.394, "b": 5.876, "c": 9.113}, "sites": [["Cu", "4a", 0, 0, 0], ["Cd", "4c", 0.1237, 0.25, 0.3162], ["H", "4c", 0.2608, 0.25, 0.0275], ["As", "4c", 0.1307, 0.25, 0.659], ["O", "4c", 0.1372, 0.25, 0.0695], ["O", "4c", 0.3193, 0.25, 0.5462], ["O", "4c", 0.4655, 0.25, 0.9681], ["O", "8d", 0.1247, 0.0105, 0.762]], "relaxed_in": "r²SCAN", "starting_structure": "a measured one from the Crystallography Open Database"}, "ground_state": {"method": "r²SCAN", "program": "dft", "energy_above_hull_meV_per_atom": 0, "magnetic_order": "antiferromagnetic"}, "notes_on_the_results": {"notes": ["The Born charges, as means over directions and each element's atoms, are 2.04 for Cu, 2.57 for Cd, 0.75 for H, 3.54 for As and −1.78 for O. A line's dipole needn't follow from the mean Born charges, since their principal values run from 0.22 to 1.76 for H and from −2.72 to −1.26 for O.", "The polar mode at 59 cm⁻¹ is so soft that it would need more k-points than we allow.", "The remaining notes are on the crystal's structure and ground state.", "Without a U, the gap in r²SCAN of a compound with moments on an open d shell can be several times too narrow."]}, "run_times": {"this_property": ["r²SCAN finite-difference Γ-point phonons with their ground state (72 atoms, 45 k-points, spin-polarised): 2.5 h on 16 vCPUs (Intel Xeon).", "r²SCAN single point with Berry-phase polarisation, 67 runs (72 atoms, 80 k-points, spin-polarised): 2.9 to 12 min each on 16 vCPUs (Intel Xeon), summing to 7.2 h.", "HSE06 single point (72 atoms, 12 k-points, spin-polarised): 5.2 min on 16 vCPUs (Intel Xeon).", "HSE06 DFPT permittivity and Born charges with their ground state (72 atoms, 12 k-points, further k-points of its own for the field's response, spin-polarised): 60 min on 32 vCPUs (Intel Xeon).", "Together these used 189 vCPU-hours."]}}